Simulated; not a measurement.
{"material": "Y₂Au on InP(110)", "family": "metallic compounds on III–V and II–VI semiconductors", "design": {"semiconductor": "InP", "face": "(110)", "contact": "Y2Au"}, "name": "Y₂Au on InP(110)", "semiconductor": "InP", "semiconductor_face": "(110)", "contact": "Y2Au", "contact_structure": "relaxed from COD 2018284", "contact_space_group": "Pnma", "spin": "none, so any magnetic order is left out", "terminating_element": null, "segregated_element": null, "method": "Periodic cells of alternating semiconductor and contact, each with two interfaces and its own orientation of the contact, which takes the strain. The learned potential PET-MAD chose each cell's endings and arrangement. Our DFT code then relaxed all but the semiconductor's middle in r²SCAN (PAW, 480 eV). A barrier joins r²SCAN's Fermi level to the bulk's HSE06 band edges through the electrostatic potential in that middle, with spin–orbit coupling in the valence edge. It and the interface energy are means of the cell's two interfaces. The interface energy is against the bulk semiconductor and the strained contact, whose strain energy is the learned potential's, at the chemical potentials given, and against the pure element for any added atoms. A relaxation has settled once its forces are under 0.12 eV/Å and the next step promises under 0.03 eV, or once they are under 0.35 eV/Å and two steps have gained under 0.03 eV.", "check_against_measurements": {"summary": "This method failed its comparison with measurements on such contacts. Against 47 published barriers of cleanly laid contacts on III–V crystals, nearly all pure metals and two on an antimony-covered face, it was 0.30 eV off (root mean square), and 0.19 eV too low on average. The difference between two contacts on one crystal was 0.22 eV off, which is worse than the 0.17 eV of predicting none, though the difference between two semiconductors under one metal did beat that. These compounds, the ordered alloys and interface energies are unchecked. So these values are this method's, and aren't known to be a real contact's.", "properties": {}}, "notes": ["every interface is clean and at 0 K; the search lets the outer 3 to 4 Å of each crystal mix, which for a reactive metal can take up most or all of the contact, as that may be only 11 Å thick", "the search is short and can miss the lowest arrangement, and the barriers have no image lowering or band bending", "the k-mesh is shifted to leave out the zone's centre, so states at a band's very edge aren't sampled; a negative barrier means that the Fermi level lies in the band, and its size is rough", "VASP supplied the band edges' small steps from the k-mesh to the true extrema, and the spin–orbit shift"], "caution": "Some of these results are doubtful; see the notes after them.", "electron_barrier_eV": 0.21, "hole_barrier_eV": 1.13, "hse06_band_gap_eV": 1.34, "interface_energy_J_per_m2": -1.4, "values_are": "means over the cells", "cells_without_a_result": 0, "barrier_standard_error_eV": 0.09, "barrier_standard_error_is": "from the difference between a cell's two interfaces", "chemical_potentials_against_the_elements_eV": {"In": -0.38, "P": -0.38, "Y": -0.55, "Au": -1.1}, "cells": [{"contact_face": "(001)", "contact_strains_percent": [-3.1, -4.6], "area_angstrom2": 98.6, "formula": "Au24In55P58Y49", "electron_barrier_eV": 0.35, "hole_barrier_eV": 0.99, "interface_energy_J_per_m2": -1.57, "k_mesh": [4, 2, 1], "largest_force_eV_per_angstrom": 0.084, "relaxation_settled": true, "thickest_mixed_layer_angstrom": 5.7, "contact_atoms": 73, "contact_atoms_over_3.6_angstrom_from_the_semiconductors": 33, "structure_from_the_learned_potential": {"lattice_angstrom": [[8.349, 0.0, 0.0], [0.0, 11.807, 0.0], [-0.801, 3.706, 47.987]], "species": ["Au", "Au", "Au", "Y", "Y", "Y", "Y", "Au", "P", "P", "Y", "P", "Y", "P", "Au", "P", "Y", "Y", "Au", "Y", "Y", "P", "P", "Y", "In", "In", "P", "In", "Y", "In", "Y", "In", "In", "In", "P", "In", "In", "In", "P", "P", "In", "P", "In", "P", "P", "In", "P", "P", "In", "In", "In", "In", "In", "In", "P", "P", "P", "P", "In", "In", "In", "In", "P", "P", "P", "P", "In", "In", "In", "In", "P", "P", "P", "P", "In", "In", "In", "In", "P", "P", "P", "P", "In", "In", "In", "In", "P", "P", "P", "P", "In", "In", "In", "In", "P", "P", "P", "P", "In", "P", "In", "P", "In", "In", "P", "P", "P", "In", "P", "In", "P", "P", "In", "In", "In", "P", "In", "P", "In", "In", "In", "In", "In", "In", "P", "Y", "Y", "Y", "P", "Y", "Y", "P", "Y", "P", "Au", "P", "P", "Au", "Y", "Au", "Y", "P", "Y", "P", "Y", "Y", "Y", "Au", "Au", "Au", "Y", "Y", "Y", "Au", "Au", "Au", "Y", "Y", "Y", "Y", "Y", "Y", "Au", "Au", "Au", "Y", "Y", "Y", "Y", "Y", "Y", "Au", "Au", "Au", "Y", "Y", "Y", "Y", "Y", "Y", "Au", "Au", "Au", "Y", "Y", "Y"], "cartesian_positions_angstrom": [[8.678, 2.684, -18.352], [2.434, 9.953, -18.362], [5.619, 6.543, -18.033], [5.94, 1.321, -17.779], [2.654, 4.641, -17.692], [0.316, 7.746, -17.886], [5.385, 9.382, -17.312], [8.202, 10.482, -16.978], [5.201, 4.062, -16.977], [3.14, 7.42, -17.038], [1.481, 1.135, -16.158], [4.082, 11.793, -16.247], [7.684, 4.589, -15.856], [7.286, 1.873, -15.408], [7.174, 7.609, -15.407], [2.057, 3.664, -15.007], [2.494, 9.559, -15.268], [4.465, 6.183, -14.765], [1.438, 6.69, -15.175], [4.664, 2.519, -14.518], [6.569, 11.221, -14.525], [5.194, 8.82, -14.445], [6.265, 4.502, -13.294], [8.287, 2.596, -12.951], [1.16, 11.304, -13.092], [1.987, 4.931, -12.666], [5.102, 0.533, -12.515], [1.719, 7.922, -12.512], [7.58, 6.004, -11.47], [7.401, 9.039, -12.359], [4.294, 9.682, -11.976], [4.382, 6.106, -11.447], [2.904, 0.773, -11.169], [7.376, 0.348, -11.054], [0.228, 4.464, -9.446], [2.344, 2.958, -9.475], [6.601, 2.815, -9.474], [1.861, 8.79, -9.575], [4.488, 4.411, -9.45], [3.887, 10.434, -9.398], [6.062, 8.821, -9.417], [8.117, 10.383, -9.317], [0.038, 5.879, -7.308], [2.095, 7.393, -7.391], [2.094, 1.534, -7.311], [4.194, 5.869, -7.335], [6.264, 1.485, -7.299], [6.268, 7.36, -7.331], [4.15, 0.046, -7.255], [0.015, 0.04, -7.245], [2.087, 2.952, -5.218], [2.087, 8.855, -5.218], [6.262, 2.952, -5.218], [6.262, 8.855, -5.218], [0.0, 10.331, -5.218], [0.0, 4.428, -5.218], [4.174, 10.331, -5.218], [4.174, 4.428, -5.218], [4.174, 5.904, -3.131], [4.174, 0.0, -3.131], [0.0, 5.904, -3.131], [0.0, 0.0, -3.131], [2.087, 1.476, -3.131], [2.087, 7.38, -3.131], [6.262, 1.476, -3.131], [6.262, 7.38, -3.131], [6.262, 8.855, -1.044], [6.262, 2.952, -1.044], [2.087, 8.855, -1.044], [2.087, 2.952, -1.044], [4.174, 4.428, -1.044], [4.174, 10.331, -1.044], [0.0, 4.428, -1.044], [0.0, 10.331, -1.044], [0.0, 0.0, 1.044], [0.0, 5.904, 1.044], [4.174, 0.0, 1.044], [4.174, 5.904, 1.044], [6.262, 7.38, 1.044], [6.262, 1.476, 1.044], [2.087, 7.38, 1.044], [2.087, 1.476, 1.044], [2.087, 2.952, 3.131], [2.087, 8.855, 3.131], [6.262, 2.952, 3.131], [6.262, 8.855, 3.131], [0.0, 10.331, 3.131], [0.0, 4.428, 3.131], [4.174, 10.331, 3.131], [4.174, 4.428, 3.131], [4.174, 5.904, 5.218], [4.174, 0.0, 5.218], [0.0, 5.904, 5.218], [0.0, 0.0, 5.218], [2.087, 1.476, 5.218], [2.087, 7.38, 5.218], [6.262, 1.476, 5.218], [6.262, 7.38, 5.218], [6.204, 3.011, 7.212], [0.039, 10.286, 7.243], [2.1, 2.96, 7.337], [4.168, 10.31, 7.333], [6.267, 8.843, 7.345], [2.104, 8.795, 7.321], [8.325, 4.422, 7.32], [4.146, 4.492, 7.359], [6.265, 1.442, 9.198], [0.077, 0.065, 9.201], [1.961, 7.237, 9.357], [4.165, 11.748, 9.452], [2.168, 1.572, 9.524], [6.186, 7.466, 9.495], [4.144, 5.856, 9.554], [8.129, 5.794, 9.49], [6.549, 3.192, 11.034], [8.158, 10.362, 11.296], [1.89, 8.71, 11.388], [3.991, 10.212, 11.646], [2.912, 2.797, 11.826], [6.157, 8.585, 11.858], [0.732, 4.833, 12.169], [4.657, 5.189, 12.268], [8.142, 0.984, 12.396], [3.004, 0.224, 13.21], [1.047, 7.251, 13.499], [0.135, 9.869, 14.013], [5.809, 2.752, 14.052], [6.674, 6.541, 14.623], [6.835, 0.248, 14.682], [4.91, 9.746, 14.749], [2.39, 5.332, 15.038], [8.082, 4.09, 14.843], [1.134, 1.695, 15.206], [3.643, 3.006, 15.62], [2.375, 10.784, 15.739], [4.135, 7.333, 15.966], [7.229, 8.773, 16.197], [4.634, 0.666, 16.219], [1.58, 8.255, 16.972], [5.12, 5.083, 17.067], [7.109, 11.294, 17.378], [1.29, 5.613, 17.888], [7.624, 3.814, 17.652], [0.804, 1.438, 17.908], [2.887, 3.26, 18.184], [5.899, 7.669, 18.36], [3.127, 11.576, 18.565], [5.55, 1.772, 18.86], [0.747, 10.102, 19.28], [3.411, 6.288, 19.076], [8.073, 0.883, 20.454], [2.866, 8.684, 20.569], [5.315, 4.41, 20.36], [5.227, 10.309, 20.339], [7.398, 6.273, 20.826], [2.182, 2.27, 20.892], [7.661, 9.142, 21.438], [1.779, 5.229, 21.116], [4.815, 1.209, 21.542], [4.917, 7.04, 22.561], [7.595, 3.28, 22.864], [1.956, 11.2, 22.667], [7.533, 0.32, 23.413], [2.083, 8.184, 23.308], [4.86, 4.188, 23.343], [5.22, 10.382, 23.56], [8.08, 6.516, 23.689], [2.454, 2.603, 23.686], [0.069, 9.737, 25.045], [2.797, 5.666, 24.84], [5.498, 1.848, 25.128], [6.094, 8.049, 25.28], [0.418, 4.112, 25.528], [3.191, 0.106, 25.297], [0.411, 1.191, 26.083], [3.329, 8.866, 25.913], [5.969, 5.172, 26.163], [5.894, 11.1, 27.233], [0.657, 6.889, 27.147], [3.177, 3.152, 27.442], [0.167, 9.681, 27.902], [3.508, 6.155, 27.662], [5.816, 2.109, 28.064], [5.764, 8.001, 28.391], [-0.236, 3.675, 28.438], [2.592, 11.324, 28.112]]}, "structure_relaxed_in_r2scan": {"lattice_angstrom": [[8.349, 0.0, 0.0], [0.0, 11.807, 0.0], [-0.717, 3.761, 47.96]], "species": ["Au", "Au", "Au", "Y", "Y", "Y", "Y", "Au", "P", "P", "Y", "P", "Y", "P", "Au", "P", "Y", "Y", "Au", "Y", "Y", "P", "P", "Y", "In", "In", "P", "In", "Y", "In", "Y", "In", "In", "In", "P", "In", "In", "In", "P", "P", "In", "P", "In", "P", "P", "In", "P", "P", "In", "In", "In", "In", "In", "In", "P", "P", "P", "P", "In", "In", "In", "In", "P", "P", "P", "P", "In", "In", "In", "In", "P", "P", "P", "P", "In", "In", "In", "In", "P", "P", "P", "P", "In", "In", "In", "In", "P", "P", "P", "P", "In", "In", "In", "In", "P", "P", "P", "P", "In", "P", "In", "P", "In", "In", "P", "P", "P", "In", "P", "In", "P", "P", "In", "In", "In", "P", "In", "P", "In", "In", "In", "In", "In", "In", "P", "Y", "Y", "Y", "P", "Y", "Y", "P", "Y", "P", "Au", "P", "P", "Au", "Y", "Au", "Y", "P", "Y", "P", "Y", "Y", "Y", "Au", "Au", "Au", "Y", "Y", "Y", "Au", "Au", "Au", "Y", "Y", "Y", "Y", "Y", "Y", "Au", "Au", "Au", "Y", "Y", "Y", "Y", "Y", "Y", "Au", "Au", "Au", "Y", "Y", "Y", "Y", "Y", "Y", "Au", "Au", "Au", "Y", "Y", "Y"], "cartesian_positions_angstrom": [[8.648, 2.697, -18.302], [2.352, 9.94, -18.37], [5.702, 6.548, -17.978], [5.966, 1.394, -17.662], [2.675, 4.623, -17.673], [0.296, 7.795, -17.888], [5.41, 9.438, -17.368], [8.199, 10.509, -16.886], [5.228, 4.105, -16.933], [3.13, 7.389, -17.047], [1.476, 1.132, -16.104], [4.079, 11.81, -16.283], [7.688, 4.616, -15.772], [7.301, 1.902, -15.311], [7.132, 7.693, -15.38], [2.061, 3.657, -14.963], [2.55, 9.592, -15.3], [4.429, 6.189, -14.733], [1.378, 6.761, -15.184], [4.663, 2.55, -14.461], [6.526, 11.247, -14.488], [5.143, 8.834, -14.473], [6.247, 4.53, -13.244], [8.272, 2.669, -12.895], [1.16, 11.323, -13.114], [1.9, 5.066, -12.733], [5.054, 0.541, -12.506], [1.634, 8.022, -12.542], [7.528, 6.063, -11.394], [7.361, 9.066, -12.395], [4.274, 9.654, -11.98], [4.347, 5.949, -11.512], [2.87, 0.686, -11.105], [7.383, 0.339, -11.102], [0.21, 4.442, -9.462], [2.31, 2.932, -9.464], [6.588, 2.768, -9.51], [1.924, 8.783, -9.573], [4.465, 4.36, -9.464], [3.944, 10.452, -9.4], [6.15, 8.81, -9.472], [8.173, 10.388, -9.347], [0.039, 5.883, -7.325], [2.111, 7.386, -7.38], [2.077, 1.518, -7.296], [4.21, 5.85, -7.363], [6.262, 1.48, -7.296], [6.266, 7.369, -7.341], [4.147, 0.046, -7.251], [-0.001, 0.023, -7.257], [2.087, 2.952, -5.218], [2.087, 8.855, -5.218], [6.262, 2.952, -5.218], [6.262, 8.855, -5.218], [0.0, 10.331, -5.218], [0.0, 4.428, -5.218], [4.174, 10.331, -5.218], [4.174, 4.428, -5.218], [4.174, 5.904, -3.131], [4.174, 0.0, -3.131], [0.0, 5.904, -3.131], [0.0, 0.0, -3.131], [2.087, 1.476, -3.131], [2.087, 7.38, -3.131], [6.262, 1.476, -3.131], [6.262, 7.38, -3.131], [6.262, 8.855, -1.044], [6.262, 2.952, -1.044], [2.087, 8.855, -1.044], [2.087, 2.952, -1.044], [4.174, 4.428, -1.044], [4.174, 10.331, -1.044], [0.0, 4.428, -1.044], [0.0, 10.331, -1.044], [0.0, 0.0, 1.044], [0.0, 5.904, 1.044], [4.174, 0.0, 1.044], [4.174, 5.904, 1.044], [6.262, 7.38, 1.044], [6.262, 1.476, 1.044], [2.087, 7.38, 1.044], [2.087, 1.476, 1.044], [2.087, 2.952, 3.131], [2.087, 8.855, 3.131], [6.262, 2.952, 3.131], [6.262, 8.855, 3.131], [0.0, 10.331, 3.131], [0.0, 4.428, 3.131], [4.174, 10.331, 3.131], [4.174, 4.428, 3.131], [4.174, 5.904, 5.218], [4.174, 0.0, 5.218], [0.0, 5.904, 5.218], [0.0, 0.0, 5.218], [2.087, 1.476, 5.218], [2.087, 7.38, 5.218], [6.262, 1.476, 5.218], [6.262, 7.38, 5.218], [6.204, 3.008, 7.222], [0.049, 10.291, 7.235], [2.106, 2.938, 7.362], [4.179, 10.319, 7.335], [6.282, 8.848, 7.352], [2.121, 8.811, 7.312], [8.332, 4.415, 7.339], [4.145, 4.485, 7.354], [6.233, 1.381, 9.176], [0.076, 0.053, 9.203], [2.039, 7.27, 9.349], [4.101, 11.729, 9.478], [2.138, 1.586, 9.576], [6.231, 7.452, 9.488], [4.203, 5.847, 9.558], [8.233, 5.839, 9.488], [6.446, 2.994, 11.083], [8.151, 10.339, 11.272], [1.889, 8.733, 11.385], [3.99, 10.225, 11.685], [2.842, 2.827, 11.951], [6.157, 8.576, 11.849], [0.614, 4.788, 12.17], [4.747, 5.138, 12.236], [8.263, 0.926, 12.413], [3.055, 0.253, 13.259], [0.98, 7.189, 13.415], [0.106, 9.81, 13.996], [5.814, 2.745, 14.083], [6.655, 6.539, 14.606], [6.862, 0.23, 14.72], [4.894, 9.728, 14.762], [2.38, 5.318, 15.021], [8.047, 4.105, 14.893], [1.121, 1.708, 15.193], [3.664, 3.037, 15.644], [2.317, 10.719, 15.702], [4.116, 7.305, 15.946], [7.22, 8.729, 16.204], [4.582, 0.653, 16.102], [1.572, 8.187, 17.008], [5.099, 5.09, 17.059], [7.143, 11.246, 17.352], [1.36, 5.518, 17.802], [7.613, 3.817, 17.761], [0.778, 1.408, 17.892], [2.87, 3.19, 18.191], [5.91, 7.678, 18.411], [3.12, 11.536, 18.474], [5.502, 1.722, 18.851], [0.835, 10.056, 19.355], [3.372, 6.413, 19.011], [8.004, 0.799, 20.423], [3.087, 8.806, 20.588], [5.184, 4.396, 20.303], [5.486, 10.425, 20.09], [7.257, 6.159, 20.967], [2.022, 2.36, 20.944], [7.701, 9.032, 21.434], [1.677, 5.348, 20.958], [4.696, 1.222, 21.48], [4.916, 7.022, 22.635], [7.582, 3.305, 22.724], [1.906, 11.202, 22.662], [7.502, 0.355, 23.394], [2.084, 8.183, 23.264], [4.805, 4.131, 23.288], [5.231, 10.382, 23.511], [8.072, 6.535, 23.777], [2.392, 2.599, 23.72], [0.036, 9.777, 25.024], [2.827, 5.695, 24.84], [5.489, 1.843, 25.05], [6.094, 8.066, 25.333], [0.452, 4.155, 25.531], [3.18, 0.112, 25.255], [0.415, 1.229, 26.139], [3.297, 8.925, 25.882], [5.971, 5.137, 26.168], [5.967, 11.121, 27.238], [0.645, 6.948, 27.182], [3.223, 3.259, 27.499], [0.275, 9.778, 27.857], [3.517, 6.254, 27.649], [5.859, 2.147, 27.922], [5.764, 8.025, 28.371], [-0.257, 3.722, 28.514], [2.736, 11.412, 28.114]]}}, {"contact_face": "(001)", "contact_strains_percent": [2.8, 1.2], "area_angstrom2": 73.9, "formula": "Au12In34P38Y26", "electron_barrier_eV": 0.22, "hole_barrier_eV": 1.11, "interface_energy_J_per_m2": -1.33, "rough_electron_barriers_at_the_semiconductors_upper_and_lower_faces_from_the_field_in_its_middle_eV": [-0.05, 0.49], "k_mesh": [4, 4, 1], "largest_force_eV_per_angstrom": 0.072, "relaxation_settled": true, "thickest_mixed_layer_angstrom": 4.2, "contact_atoms": 38, "contact_atoms_over_3.6_angstrom_from_the_semiconductors": 10, "structure_from_the_learned_potential": {"lattice_angstrom": [[4.174, 5.904, 0.0], [-8.349, 5.904, 0.0], [1.712, 1.295, 38.048]], "species": ["Y", "Y", "Au", "Au", "Y", "Au", "Y", "P", "P", "P", "Au", "Y", "Y", "Y", "In", "Y", "P", "Y", "P", "In", "P", "In", "In", "In", "P", "P", "In", "P", "In", "In", "In", "In", "P", "P", "P", "In", "In", "In", "P", "P", "P", "In", "In", "In", "P", "P", "P", "In", "In", "In", "P", "P", "P", "In", "In", "In", "P", "P", "P", "In", "In", "In", "P", "P", "P", "P", "In", "In", "P", "In", "P", "P", "In", "In", "In", "P", "P", "Y", "Y", "P", "P", "In", "Y", "In", "P", "P", "Y", "Y", "In", "Au", "P", "Au", "Y", "Y", "Au", "Au", "Y", "Y", "Y", "Y", "Au", "Au", "Y", "Y", "Y", "Y", "Au", "Au", "Y", "Y"], "cartesian_positions_angstrom": [[-4.944, 7.85, -15.486], [0.237, 3.98, -15.335], [3.006, 4.828, -15.005], [-2.208, 8.278, -14.694], [-2.829, 5.192, -14.699], [-0.038, 6.651, -14.38], [0.554, 0.939, -13.914], [-5.629, 4.944, -13.96], [-2.003, 2.591, -13.838], [1.971, 3.252, -13.049], [-4.408, 6.879, -12.703], [-3.609, 9.655, -12.369], [1.66, 6.037, -12.0], [-4.134, 3.672, -11.906], [-1.698, 6.666, -11.899], [-0.537, 3.351, -11.621], [0.07, 0.492, -11.226], [-5.963, 7.391, -10.112], [0.952, 4.471, -9.645], [-2.298, 8.548, -9.579], [-4.772, 4.693, -9.483], [-2.685, 2.648, -9.424], [-4.761, 10.38, -9.393], [0.118, 5.72, -7.449], [-2.032, 7.253, -7.376], [-6.213, 7.5, -7.36], [-4.218, 5.906, -7.247], [2.047, 7.422, -7.248], [-8.277, 6.011, -7.233], [-2.087, 8.855, -5.218], [-6.262, 8.855, -5.218], [-2.087, 2.952, -5.218], [-4.174, 4.428, -5.218], [-4.174, 10.331, -5.218], [0.0, 4.428, -5.218], [-4.174, 5.904, -3.131], [-4.174, 11.807, -3.131], [0.0, 5.904, -3.131], [-2.087, 7.38, -3.131], [-6.262, 7.38, -3.131], [2.087, 7.38, -3.131], [-2.087, 8.855, -1.044], [-6.262, 8.855, -1.044], [-2.087, 2.952, -1.044], [-4.174, 4.428, -1.044], [-4.174, 10.331, -1.044], [0.0, 4.428, -1.044], [-4.174, 5.904, 1.044], [-8.349, 5.904, 1.044], [0.0, 5.904, 1.044], [-2.087, 7.38, 1.044], [-6.262, 7.38, 1.044], [2.087, 7.38, 1.044], [-2.087, 8.855, 3.131], [-6.262, 8.855, 3.131], [-2.087, 2.952, 3.131], [-4.174, 4.428, 3.131], [-4.174, 10.331, 3.131], [0.0, 4.428, 3.131], [-4.174, 5.904, 5.218], [-8.349, 5.904, 5.218], [0.0, 5.904, 5.218], [-2.087, 7.38, 5.218], [-6.262, 7.38, 5.218], [2.087, 7.38, 5.218], [-4.196, 4.304, 7.191], [-2.213, 8.922, 7.186], [-2.021, 2.97, 7.303], [-4.294, 10.338, 7.319], [-6.269, 8.705, 7.402], [0.074, 4.471, 7.447], [-2.283, 7.48, 9.193], [-0.052, 6.354, 9.262], [-4.127, 5.532, 9.349], [4.021, 5.789, 9.464], [-6.254, 7.2, 9.54], [-1.959, 1.747, 9.602], [0.385, 3.215, 10.842], [-3.874, 7.912, 11.329], [2.99, 4.35, 11.561], [-0.658, 5.618, 11.601], [-4.276, 4.184, 11.918], [1.744, 6.742, 12.44], [-7.093, 4.87, 12.691], [-0.242, 2.4, 13.332], [-4.231, 6.522, 13.65], [-1.524, 5.003, 13.996], [-5.998, 8.916, 14.14], [-2.422, 8.346, 14.389], [-3.779, 2.965, 14.468], [1.501, 5.649, 15.026], [-7.602, 6.413, 14.898], [-5.296, 5.069, 15.886], [-1.363, 2.072, 16.0], [-3.91, 7.517, 16.54], [0.256, 4.33, 16.688], [-0.483, 7.367, 16.869], [-4.707, 10.554, 16.83], [-2.543, 4.555, 18.171], [-6.678, 7.69, 17.939], [-5.658, 4.522, 18.823], [-1.703, 1.62, 18.912], [-3.207, 8.116, 19.147], [0.907, 5.117, 19.312], [0.091, 8.397, 20.577], [-3.993, 11.454, 20.115], [-1.63, 6.033, 20.51], [-5.718, 8.942, 20.717], [-4.853, 5.955, 21.438], [-0.53, 2.796, 21.595]]}, "structure_relaxed_in_r2scan": {"lattice_angstrom": [[4.174, 5.904, 0.0], [-8.349, 5.904, 0.0], [1.732, 1.32, 38.018]], "species": ["Y", "Y", "Au", "Au", "Y", "Au", "Y", "P", "P", "P", "Au", "Y", "Y", "Y", "In", "Y", "P", "Y", "P", "In", "P", "In", "In", "In", "P", "P", "In", "P", "In", "In", "In", "In", "P", "P", "P", "In", "In", "In", "P", "P", "P", "In", "In", "In", "P", "P", "P", "In", "In", "In", "P", "P", "P", "In", "In", "In", "P", "P", "P", "In", "In", "In", "P", "P", "P", "P", "In", "In", "P", "In", "P", "P", "In", "In", "In", "P", "P", "Y", "Y", "P", "P", "In", "Y", "In", "P", "P", "Y", "Y", "In", "Au", "P", "Au", "Y", "Y", "Au", "Au", "Y", "Y", "Y", "Y", "Au", "Au", "Y", "Y", "Y", "Y", "Au", "Au", "Y", "Y"], "cartesian_positions_angstrom": [[-4.904, 7.877, -15.461], [0.217, 4.022, -15.312], [2.99, 4.864, -14.998], [-2.203, 8.288, -14.661], [-2.841, 5.184, -14.678], [-0.091, 6.645, -14.327], [0.615, 0.931, -13.924], [-5.631, 4.942, -13.921], [-1.989, 2.646, -13.812], [1.886, 3.312, -13.031], [-4.35, 6.841, -12.682], [-3.651, 9.662, -12.389], [1.664, 6.064, -12.013], [-4.148, 3.626, -11.933], [-1.701, 6.611, -11.799], [-0.518, 3.333, -11.606], [0.064, 0.488, -11.236], [-5.932, 7.348, -10.162], [0.932, 4.519, -9.638], [-2.31, 8.555, -9.576], [-4.742, 4.643, -9.482], [-2.738, 2.636, -9.428], [-4.804, 10.349, -9.404], [0.108, 5.741, -7.452], [-2.047, 7.265, -7.36], [-6.213, 7.511, -7.387], [-4.232, 5.908, -7.253], [2.058, 7.428, -7.256], [-8.274, 5.992, -7.273], [-2.087, 8.855, -5.218], [-6.262, 8.855, -5.218], [-2.087, 2.952, -5.218], [-4.174, 4.428, -5.218], [-4.174, 10.331, -5.218], [0.0, 4.428, -5.218], [-4.174, 5.904, -3.131], [-4.174, 11.807, -3.131], [0.0, 5.904, -3.131], [-2.087, 7.38, -3.131], [-6.262, 7.38, -3.131], [2.087, 7.38, -3.131], [-2.087, 8.855, -1.044], [-6.262, 8.855, -1.044], [-2.087, 2.952, -1.044], [-4.174, 4.428, -1.044], [-4.174, 10.331, -1.044], [0.0, 4.428, -1.044], [-4.174, 5.904, 1.044], [-8.349, 5.904, 1.044], [0.0, 5.904, 1.044], [-2.087, 7.38, 1.044], [-6.262, 7.38, 1.044], [2.087, 7.38, 1.044], [-2.087, 8.855, 3.131], [-6.262, 8.855, 3.131], [-2.087, 2.952, 3.131], [-4.174, 4.428, 3.131], [-4.174, 10.331, 3.131], [0.0, 4.428, 3.131], [-4.174, 5.904, 5.218], [-8.349, 5.904, 5.218], [0.0, 5.904, 5.218], [-2.087, 7.38, 5.218], [-6.262, 7.38, 5.218], [2.087, 7.38, 5.218], [-4.181, 4.316, 7.185], [-2.202, 8.925, 7.199], [-2.01, 2.97, 7.314], [-4.29, 10.343, 7.31], [-6.277, 8.717, 7.411], [0.072, 4.49, 7.425], [-2.249, 7.518, 9.223], [-0.036, 6.349, 9.275], [-4.101, 5.538, 9.356], [4.044, 5.786, 9.472], [-6.256, 7.21, 9.542], [-1.944, 1.745, 9.604], [0.375, 3.2, 10.866], [-3.929, 7.917, 11.298], [2.986, 4.373, 11.584], [-0.652, 5.606, 11.606], [-4.232, 4.188, 11.951], [1.734, 6.752, 12.438], [-7.1, 4.804, 12.74], [-0.276, 2.444, 13.364], [-4.204, 6.544, 13.63], [-1.513, 5.029, 14.013], [-6.025, 8.892, 14.17], [-2.396, 8.305, 14.37], [-3.758, 2.955, 14.501], [1.526, 5.661, 15.028], [-7.635, 6.383, 14.888], [-5.281, 5.091, 15.838], [-1.366, 2.077, 16.023], [-3.934, 7.559, 16.545], [0.278, 4.327, 16.684], [-0.505, 7.354, 16.873], [-4.706, 10.559, 16.83], [-2.555, 4.573, 18.13], [-6.68, 7.685, 17.969], [-5.65, 4.535, 18.808], [-1.707, 1.585, 18.966], [-3.177, 8.106, 19.141], [0.864, 5.092, 19.337], [0.079, 8.396, 20.522], [-4.015, 11.412, 20.133], [-1.652, 6.012, 20.502], [-5.734, 8.929, 20.755], [-4.833, 5.941, 21.419], [-0.549, 2.774, 21.612]]}}, {"contact_face": "(011)", "contact_strains_percent": [1.2, 0.1], "area_angstrom2": 73.9, "formula": "Au12In33P37Y26", "electron_barrier_eV": 0.05, "hole_barrier_eV": 1.28, "interface_energy_J_per_m2": -1.29, "depth_of_the_deepest_atom_whose_bonding_differs_from_the_bulks_angstrom": 4.0, "k_mesh": [4, 4, 1], "largest_force_eV_per_angstrom": 0.074, "relaxation_settled": true, "thickest_mixed_layer_angstrom": 4.7, "contact_atoms": 38, "contact_atoms_over_3.6_angstrom_from_the_semiconductors": 13, "structure_from_the_learned_potential": {"lattice_angstrom": [[4.174, 5.904, 0.0], [-8.349, 5.904, 0.0], [-1.611, 1.745, 37.203]], "species": ["Au", "Au", "Y", "Au", "P", "Y", "Au", "P", "Y", "In", "Y", "Y", "P", "P", "Y", "In", "P", "In", "P", "In", "P", "In", "P", "In", "P", "In", "In", "In", "In", "P", "P", "P", "In", "In", "In", "P", "P", "P", "In", "In", "In", "P", "P", "P", "In", "In", "In", "P", "P", "P", "In", "In", "In", "P", "P", "P", "In", "In", "In", "P", "P", "P", "In", "In", "In", "P", "P", "P", "In", "In", "P", "P", "Y", "In", "Y", "P", "P", "In", "P", "Y", "Y", "P", "Y", "Y", "In", "Au", "P", "Au", "Y", "Au", "Y", "Au", "Y", "Y", "Y", "Y", "Y", "Y", "Au", "Au", "Au", "Au", "Y", "Y", "Y", "Y", "Y", "Y"], "cartesian_positions_angstrom": [[-1.988, 4.254, -14.616], [-5.795, 7.52, -14.42], [-8.205, 5.725, -14.348], [-3.195, 6.592, -13.713], [-2.228, 9.64, -13.644], [-0.339, 7.556, -13.486], [-1.485, 1.876, -13.128], [1.756, 5.241, -12.768], [-4.33, 8.91, -11.964], [1.077, 1.594, -11.932], [-0.982, 4.504, -11.787], [-4.858, 5.093, -11.659], [-2.563, 6.761, -11.253], [-3.204, 2.843, -11.277], [2.062, 6.327, -10.268], [-1.921, 8.926, -9.523], [-4.395, 10.306, -9.507], [1.845, 2.775, -9.402], [-0.011, 4.602, -9.245], [-2.614, 3.81, -8.895], [-2.049, 1.567, -7.459], [-4.061, 5.787, -7.397], [-2.116, 7.495, -7.345], [-4.144, 11.728, -7.334], [-6.208, 7.258, -7.314], [-0.022, 6.065, -7.17], [-2.087, 8.855, -5.218], [-6.262, 8.855, -5.218], [-2.087, 2.952, -5.218], [-4.174, 4.428, -5.218], [-4.174, 10.331, -5.218], [0.0, 4.428, -5.218], [-4.174, 5.904, -3.131], [-4.174, 11.807, -3.131], [0.0, 5.904, -3.131], [-2.087, 7.38, -3.131], [-6.262, 7.38, -3.131], [2.087, 7.38, -3.131], [-2.087, 8.855, -1.044], [-6.262, 8.855, -1.044], [-2.087, 2.952, -1.044], [-4.174, 4.428, -1.044], [-4.174, 10.331, -1.044], [0.0, 4.428, -1.044], [-4.174, 5.904, 1.044], [-8.349, 5.904, 1.044], [0.0, 5.904, 1.044], [-2.087, 7.38, 1.044], [-6.262, 7.38, 1.044], [2.087, 7.38, 1.044], [-2.087, 8.855, 3.131], [-6.262, 8.855, 3.131], [-2.087, 2.952, 3.131], [-4.174, 4.428, 3.131], [-4.174, 10.331, 3.131], [0.0, 4.428, 3.131], [-4.174, 5.904, 5.218], [-8.349, 5.904, 5.218], [0.0, 5.904, 5.218], [-2.087, 7.38, 5.218], [-6.262, 7.38, 5.218], [2.087, 7.38, 5.218], [-2.13, 8.859, 7.209], [-6.089, 8.943, 7.214], [-2.19, 3.004, 7.277], [0.029, 4.367, 7.356], [-4.1, 10.554, 7.418], [-4.233, 4.552, 7.454], [-2.994, 7.168, 9.353], [-0.264, 5.943, 9.397], [-5.773, 7.689, 9.417], [-2.344, 1.716, 9.499], [-5.935, 4.991, 9.694], [3.346, 5.336, 10.051], [0.198, 2.533, 10.458], [-2.178, 8.695, 11.408], [1.156, 4.772, 11.679], [-3.486, 2.794, 11.721], [-4.056, 5.465, 11.798], [-4.92, 8.191, 12.062], [-1.457, 6.147, 12.322], [0.883, 1.205, 12.844], [2.437, 6.332, 13.631], [-2.041, 10.377, 13.595], [0.223, 3.633, 13.974], [-2.526, 3.401, 14.246], [-4.706, 9.59, 14.454], [-3.838, 6.133, 14.528], [-6.3, 7.537, 15.532], [-0.241, 8.194, 15.876], [-1.276, 5.583, 15.838], [-4.042, 11.461, 15.934], [-3.178, 8.509, 16.637], [-1.484, 2.29, 16.863], [-4.507, 4.869, 17.269], [1.828, 4.683, 17.117], [-7.578, 5.944, 18.599], [-0.177, 7.252, 18.707], [-5.717, 8.162, 18.538], [-1.896, 4.975, 18.638], [2.41, 6.856, 19.914], [-1.932, 9.74, 19.92], [0.082, 3.225, 19.879], [-3.364, 7.27, 20.028], [-5.076, 10.184, 21.192], [-3.446, 3.737, 20.893], [-6.349, 6.577, 21.675], [-0.637, 5.748, 22.193]]}, "structure_relaxed_in_r2scan": {"lattice_angstrom": [[4.174, 5.904, 0.0], [-8.349, 5.904, 0.0], [-1.605, 1.77, 37.175]], "species": ["Au", "Au", "Y", "Au", "P", "Y", "Au", "P", "Y", "In", "Y", "Y", "P", "P", "Y", "In", "P", "In", "P", "In", "P", "In", "P", "In", "P", "In", "In", "In", "In", "P", "P", "P", "In", "In", "In", "P", "P", "P", "In", "In", "In", "P", "P", "P", "In", "In", "In", "P", "P", "P", "In", "In", "In", "P", "P", "P", "In", "In", "In", "P", "P", "P", "In", "In", "In", "P", "P", "P", "In", "In", "P", "P", "Y", "In", "Y", "P", "P", "In", "P", "Y", "Y", "P", "Y", "Y", "In", "Au", "P", "Au", "Y", "Au", "Y", "Au", "Y", "Y", "Y", "Y", "Y", "Y", "Au", "Au", "Au", "Au", "Y", "Y", "Y", "Y", "Y", "Y"], "cartesian_positions_angstrom": [[-2.01, 4.186, -14.598], [-5.817, 7.52, -14.424], [-8.152, 5.73, -14.335], [-3.178, 6.547, -13.765], [-2.235, 9.621, -13.65], [-0.331, 7.553, -13.478], [-1.451, 1.852, -13.063], [1.695, 5.316, -12.782], [-4.362, 8.902, -11.983], [1.091, 1.554, -11.876], [-1.002, 4.527, -11.768], [-4.836, 5.067, -11.684], [-2.586, 6.759, -11.265], [-3.218, 2.828, -11.258], [2.069, 6.338, -10.236], [-1.935, 8.914, -9.581], [-4.406, 10.307, -9.531], [1.826, 2.809, -9.389], [-0.032, 4.613, -9.235], [-2.633, 3.825, -8.889], [-2.039, 1.578, -7.447], [-4.044, 5.826, -7.391], [-2.099, 7.522, -7.354], [-4.135, 11.718, -7.361], [-6.21, 7.271, -7.301], [-0.021, 6.081, -7.174], [-2.087, 8.855, -5.218], [-6.262, 8.855, -5.218], [-2.087, 2.952, -5.218], [-4.174, 4.428, -5.218], [-4.174, 10.331, -5.218], [0.0, 4.428, -5.218], [-4.174, 5.904, -3.131], [-4.174, 11.807, -3.131], [0.0, 5.904, -3.131], [-2.087, 7.38, -3.131], [-6.262, 7.38, -3.131], [2.087, 7.38, -3.131], [-2.087, 8.855, -1.044], [-6.262, 8.855, -1.044], [-2.087, 2.952, -1.044], [-4.174, 4.428, -1.044], [-4.174, 10.331, -1.044], [0.0, 4.428, -1.044], [-4.174, 5.904, 1.044], [-8.349, 5.904, 1.044], [0.0, 5.904, 1.044], [-2.087, 7.38, 1.044], [-6.262, 7.38, 1.044], [2.087, 7.38, 1.044], [-2.087, 8.855, 3.131], [-6.262, 8.855, 3.131], [-2.087, 2.952, 3.131], [-4.174, 4.428, 3.131], [-4.174, 10.331, 3.131], [0.0, 4.428, 3.131], [-4.174, 5.904, 5.218], [-8.349, 5.904, 5.218], [0.0, 5.904, 5.218], [-2.087, 7.38, 5.218], [-6.262, 7.38, 5.218], [2.087, 7.38, 5.218], [-2.152, 8.845, 7.233], [-6.092, 8.932, 7.236], [-2.199, 3.025, 7.277], [0.028, 4.376, 7.344], [-4.113, 10.546, 7.406], [-4.255, 4.555, 7.451], [-2.948, 7.139, 9.382], [-0.186, 5.918, 9.405], [-5.723, 7.704, 9.456], [-2.331, 1.709, 9.472], [-5.945, 4.994, 9.738], [3.343, 5.324, 10.054], [0.201, 2.457, 10.538], [-2.163, 8.723, 11.426], [1.149, 4.766, 11.625], [-3.453, 2.794, 11.708], [-4.02, 5.444, 11.847], [-4.915, 8.164, 12.125], [-1.413, 6.183, 12.354], [0.916, 1.189, 12.904], [2.439, 6.338, 13.615], [-1.978, 10.312, 13.68], [0.185, 3.629, 13.962], [-2.539, 3.42, 14.24], [-4.771, 9.626, 14.448], [-3.824, 6.166, 14.513], [-6.327, 7.557, 15.551], [-0.3, 8.189, 15.796], [-1.281, 5.572, 15.845], [-3.977, 11.438, 15.917], [-3.2, 8.447, 16.574], [-1.523, 2.295, 16.86], [-4.52, 4.841, 17.226], [1.856, 4.688, 17.052], [-7.552, 5.982, 18.581], [-0.18, 7.229, 18.691], [-5.687, 8.179, 18.53], [-1.932, 4.969, 18.643], [2.409, 6.84, 19.888], [-1.951, 9.764, 19.924], [0.083, 3.235, 19.849], [-3.358, 7.282, 20.039], [-5.112, 10.211, 21.168], [-3.46, 3.705, 20.874], [-6.364, 6.565, 21.638], [-0.634, 5.75, 22.187]]}}], "notes_on_the_results": {"notes": ["in cells 2 and 3 the two interfaces together are rich in the semiconductor's anions, as the search could choose among a face's endings and add atoms; a real contact with fewer to draw on could have another barrier", "the chemical potentials given are in the middle of the range that the two crystals allow; the search could add or remove atoms at those, as if from a reservoir, and the interface energy includes what that gained; had the two crystals been their only source, with pure elements left over, the same cells would give about −1.2 J/m², or less if those elements reacted in turn", "at electron barriers under 0.09 eV the Fermi level is inside r²SCAN's own conduction band, whose electrons may hold the barrier up", "in all of its cells the two crystals have mixed, so the interface isn't abrupt: the barrier there is that of the mixed layer found, and not of the contact's own crystal and face, and the interface energy includes the heat of that reaction, as far as this thin cell and short search let it go"]}, "run_times": ["structure search with the learned potential PET-MAD, 3 runs (108 to 186 atoms): 684 to 1,081 s each on 16 vCPUs (AMD EPYC).", "r²SCAN relaxation in our DFT code (186 atoms): 173 s on 60 vCPUs (AMD EPYC).", "r²SCAN single point in our DFT code (186 atoms): 391 s on 60 vCPUs (AMD EPYC).", "r²SCAN relaxation in our DFT code, 2 runs (108 to 110 atoms): 64 to 72 s each on 16 vCPUs (AMD EPYC).", "r²SCAN single point in our DFT code, 2 runs (108 to 110 atoms): 127 to 134 s each on 16 vCPUs (AMD EPYC)."]}